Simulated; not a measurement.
{"formula": "Cs2ScPu3O12", "space_group": "C2/m", "property": "altermagnetism and spin splitting", "method": {"name": "r²SCAN+U (U = 1 eV on Pu)", "program": "dft", "known_error": "Its classing of a given order agreed with a second analysis for all 137 antiferromagnets in our tests, so it is as sure as the calculated order and structure."}, "notes": ["These values belong to the calculated collinear order, which may well not be the real one, and another order would have others.", "The values leave out spin–orbit coupling.", "The remaining notes are on the crystal's structure and ground state.", "The moments on plutonium are the spins alone, without the orbital moment, which opposes the spin and is usually as large or larger. The real moments on plutonium, and their order, may be quite different, or they may vanish.", "With spin–orbit coupling a gap in r²SCAN+U is usually too narrow, so it needn't be nearer the real one than the gap without.", "r²SCAN+U can choose the wrong magnetic order, or give one to a crystal that really has none.", "With a U, an order of the f orbitals can distort a crystal far more than it really does."], "caution": "The crystal's structure or ground state is in some doubt; see the notes after the results.", "values": {"is_altermagnet": false, "largest_spin_moment_within_a_sphere_μB": 2.55}, "structure": {"cell": {"a": 12.872, "b": 7.942, "c": 7.461, "beta": 121.93}, "sites": [["Cs", "4i", 0.3813, 0, 0.6461], ["Sc", "2a", 0, 0, 0], ["Pu", "2c", 0, 0, 0.5], ["Pu", "4e", 0.25, 0.25, 0], ["O", "4i", 0.0666, 0, 0.3288], ["O", "4i", 0.3148, 0, 0.0477], ["O", "8j", 0.1246, 0.1894, 0.0562], ["O", "8j", 0.1376, 0.2059, 0.6994]], "relaxed_in": "r²SCAN+U (U = 1 eV on Pu)", "starting_structure": "a calculated one from the Alexandria database"}, "ground_state": {"method": "r²SCAN+U", "program": "dft", "energy_above_hull_meV_per_atom": 62, "magnetic_order": "antiferromagnetic"}, "notes_on_the_results": {"notes": ["In the calculated order, spins are parallel out to 3.97 Å, and opposed in all of the Pu1–Pu2 pairs at 6.40 Å and in all of the Pu2–Pu2 pairs at 6.44 Å. An element's sites are numbered as they come in the structure. The real crystal's pattern can be another.", "It isn't an altermagnet, since a translation takes one spin's atoms to the other's, which makes the two spins' bands the same at every k-point. None of the orders that were searched is one.", "The remaining notes are on the crystal's structure and ground state.", "The crystal's relaxation began in space group R-3m with 18 atoms in the primitive cell, and didn't keep that symmetry.", "The ground state's band edges weren't searched for again with spin–orbit coupling, so its gap with that may be too wide."]}}